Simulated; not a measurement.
{"fragment": "BHCl", "formula": "BHCl", "face": "Ir(111)", "about": "Part of a network of reactions for the thermal atomic layer deposition of Ir on itself. The slab was cut from the crystal at rev-vdW-DF2's lattice (a = 3.859 Å), and is 11.1 Å thick, with its lowest 67% of atoms held. In rev-vdW-DF2's tests of this slab with Cl, CO and an adatom, a finer k-mesh than the energies' moved an energy of adsorption by up to 0.02 eV (1.0%), a wider cell (where the site was the same) by 0.05 eV (2.3%), and more held layers by 0.06 eV (2.9%), where the percentages are of those energies' mean size.", "method": "Plane-wave PAW DFT. rev-vdW-DF2 made the structures and vibrations, from starts that learned potentials proposed, and r²SCAN+rVV10, optB88-vdW and RPBE are single points on those structures. optB88-vdW is close kin to rev-vdW-DF2, so their agreement shows little, and RPBE has no dispersion, so it binds large fragments too weakly. A star marks what is adsorbed. Each fragment is alone in its cell on a clean face, where a film that grows is crowded and rough. Energies are electronic, with no zero-point energy unless they say so. The slab is Ir96, with its lowest 64 atoms held, in a cell of 1.03 nm² by 27.5 Å, with a dipole correction. Its k-mesh is 2×2 shifted for structures and 3×3 shifted for energies, which are extrapolated from a Gaussian smearing of 0.2 eV. Each energy had a search for lower electronic states. rev-vdW-DF2's also tested for a magnet, and the other methods have spin only where it found one. Free molecules and solids were relaxed in rev-vdW-DF2 too, in cells and meshes of their own, and each method has one cutoff for them and the slab. Atoms count as bonded within 1.22 times the sum of their covalent radii plus 0.1 Å, and hollows of different stacking aren't told apart. Wavenumbers are with the slab held still, so by the reduced mass the stretch of a bond to one of its atoms is too low, by up to about half where that atom is much the lighter.", "search": "The learned potential PET-MAD relaxed 40 starts, which were made by docking it at random sites. It then tried 16 changes to the lowest. Another learned potential relaxed 96 more starts. DFT relaxed 2 of the proposed structures.", "known_errors": ["Against 9 binding energies of H, O and small molecules on Ru, Rh and Ir, derived from measurements, the mean absolute error was 0.33 eV (29% of the mean size) in rev-vdW-DF2, 0.49 (43%) in r²SCAN+rVV10, 0.33 (29%) in optB88-vdW and 0.29 (25%) in RPBE. In rev-vdW-DF2, all of them were too strong. RPBE's error is mostly that of NH₃ and two alkanes, which it binds too weakly or not at all. In rev-vdW-DF2, 7 differences between them of over 0.2 eV (0.61 on average) were 25% off, and 100% had the right sign. So rev-vdW-DF2 missed our pass mark (0.2 eV and 25%, with differences under 50% off and 85% right in sign). Trends between faces are barely tested. No measured case had a halogen, a precursor or a large ligand, or was on Mo or a compound.", "A random 75 early fragments were searched again, about three times as hard and from another seed. In rev-vdW-DF2 that found a state over 0.1 eV lower (3% of a mean formation energy) in 6 of them, by at most 0.8 eV. The larger ones among them had had about 50 to 65 starts on PET-MAD, where later ones have 112."], "first_starts_that_became_something_else_on_PET-MAD": {"BCl* + H*": 25, "BH* + Cl*": 2}, "formation_energy_eV": {"reaction": "BH3(g) + HCl(g) → BHCl* + 1.5 H2(g)", "rev-vdW-DF2": -2.54, "r²SCAN+rVV10": -2.75, "optB88-vdW": -2.45, "RPBE": -1.75, "range": "1.00 eV, 42% of their mean size (0.30 eV without RPBE)", "signs": "agree"}, "in_rev-vdW-DF2": {"bonded": "B to 2 Ir; Cl to 1 Ir", "bonds_to_the_slab_Å": {"B1–Ir(s)": [2.15, 2.15], "Cl3–Ir(s)": [2.43]}, "own_bonds_Å": {"B1–H2": 1.2, "B1–Cl3": 1.94}, "bader_charge_e": 0.06, "bader_charges_e": {"B1": 1.1, "H2": -0.55, "Cl3": -0.49}, "work_function_eV": {"clean": 5.75, "with_it": 5.66}, "d_band_centre_of_the_bonded_atoms_when_clean_eV": -2.13, "largest_move_of_a_slab_atom_Å": 0.09, "wavenumbers_cm-1": "96 102 216 286 405 500 538 884 2502", "poses_and_their_eV_above_it_on_the_structures_mesh": [["B to 2 Ir; Cl to 1 Ir", 0.0], ["B to 1 Ir; Cl to 1 Ir", 0.22]], "structure_Å": "B1 0.00 0.00 1.73; H2 -0.67 0.39 2.65; Cl3 1.56 -0.90 2.44; Ir(s) -0.83 -1.11 0.08; Ir(s) 0.55 1.27 0.08; Ir(s) 1.97 -1.14 0.06"}, "run_times": ["a search for a fragment's poses with the learned potential PET-MAD (99 atoms): 144 s on 16 vCPUs (AMD EPYC).", "relaxations with a learned potential, and not DFT (99 atoms): 18 s on one shared H100.", "rev-vdW-DF2 relaxation of a slab, 3 runs (96 to 99 atoms): 58 to 188 s each on 16 vCPUs (AMD EPYC, Intel Xeon).", "rev-vdW-DF2 single point on a slab, with a search for lower electronic states, 3 runs (96 to 99 atoms): 30 to 535 s each on 16 vCPUs (AMD EPYC).", "r²SCAN+rVV10 single point on a slab, with a search for lower electronic states, 2 runs (96 to 99 atoms): 206 to 388 s each on 16 vCPUs (AMD EPYC, Intel Xeon).", "optB88-vdW single point on a slab, with a search for lower electronic states, 2 runs (96 to 99 atoms): 52 to 75 s each on 16 vCPUs (AMD EPYC).", "RPBE single point on a slab, with a search for lower electronic states, 2 runs (96 to 99 atoms): 39 to 65 s each on 16 vCPUs (AMD EPYC).", "rev-vdW-DF2 force constants of an adsorbate by finite differences in the DFT code (99 atoms): 1,055 s on 16 vCPUs (Intel Xeon)."]}